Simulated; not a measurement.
{"formula": "Ra2ZnP2", "space_group": "Ibam", "property": "refractive index and optical absorption", "method": {"name": "r²SCAN+rVV10 by independent particles, moved to HSE06's gap, without excitons, local fields, phonons or spin–orbit coupling", "program": "dft", "known_error": "In our tests on 54 crystals with direct gaps over 1.2 eV, it missed the refractive index measured below the gap by 3% on average, while Abbe numbers were about a quarter too high, and absorption near the edge was often only half the measured."}, "notes": ["The onsets share the error of HSE06's gap. In our tests on 150 semiconductors to which it gave 1 to 4 eV, HSE06 missed the measured gap by 0.3 eV on average, and was up to about 1 eV too narrow in ionic ones.", "Coordinates of k are in the reciprocal axes of the conventional cell.", "The remaining notes are on the crystal's structure and ground state.", "Nearly all the compounds of Ra from which the hull is built are copies of like elements' compounds, so a missing competing phase is likelier than usual."], "caution": "Some of these results are doubtful; see the notes after them.", "structure": {"cell": {"a": 6.914, "b": 13.519, "c": 6.468}, "sites": [["Ra", "8j", 0.1915, 0.3595, 0], ["Zn", "4a", 0, 0, 0.25], ["P", "8j", 0.1922, 0.1023, 0]], "relaxed_in": "r²SCAN+rVV10", "starting_structure": "a guess, made by putting other elements into another crystal's structure, with its cell estimated from like compounds, by learned potentials and a fit to DFT's volumes"}, "values": {"refractive_index_at_long_wavelengths": 2.93, "electronic_permittivity": 8.57, "refractive_index_at_589_nm": 3.55, "refractive_index_at_589_nm_by_polarisation": {"along a": 3.4, "along b": 3.48, "along c": 3.76}, "birefringence_at_long_wavelengths": 0.19, "birefringence_at_589_nm": 0.365, "abbe_number": null, "onset_of_direct_absorption_at_1_per_μm_eV": 1.61, "onset_above_band_gap_eV": 0.34, "onset_of_direct_absorption_at_10_per_μm_eV": 2.34, "direct_absorption_at_589_nm_per_μm": 4.2, "efficiency_of_an_ideal_solar_cell_0.5_μm_thick_by_direct_absorption_percent": 23.2}, "ground_state": {"method": "r²SCAN+rVV10", "program": "dft", "energy_above_hull_meV_per_atom": 0, "magnetic_order": "none"}, "notes_on_the_results": {"notes": ["Every transition is moved up by 0.36 eV, which makes the least direct gap 1.45 eV, as in HSE06. The band gap in HSE06 is 1.27 eV, and without phonons nothing is absorbed between the two.", "The transition across r²SCAN+rVV10's least direct gap, at the zone-boundary point k = (0, 1, 0), is forbidden or nearly so: its Kane energy 2|p|²/m is under 0.01 eV. The first transition at that point whose mean Kane energy is 1 eV or more lies 2.21 eV higher.", "Some polarisation reaches 1 per μm at 1.50 eV, and at 1.83 eV all of them do, a spread of 0.33 eV. By axis, it is first reached at 1.67 eV along a, 1.83 eV along b and 1.50 eV along c.", "Up to 8 eV, the mean ε₂, smoothed by 0.1 eV, has a peak of 12 at 3.6 eV.", "Light of 589 nm lies above the direct gap, so the index there is the real part of a complex one, which we haven't tested and which can change fast with the wavelength. The mean index rises by 0.4055 from 656 to 486 nm, for an Abbe number of 6.3, which doesn't count, since the crystal absorbs at or near those wavelengths.", "Sunlight (AM1.5G) offers 36.7 mA/cm² above the band gap of 1.27 eV, of which a film 500 nm thick on a mirror, with no reflection at its front, absorbs 26.1 by direct transitions. With only the radiative loss of a perfect absorber with that gap, a film's efficiency would be 23.2%.", "Spin–orbit coupling, which is left out, narrows the least direct gap by 0.09 eV, and may move the onsets by as much.", "The remaining notes are on the crystal's structure and ground state.", "At its size, the gap in r²SCAN+rVV10 is typically 20 to 40% too narrow, by our tests, and can be under half the real one."]}, "run_times": {"this_property": ["HSE06 single point with band energies (10 atoms, 48 k-points, bands at 4 k-points): 23 s on 32 vCPUs (Intel Xeon).", "r²SCAN+rVV10 single point with independent-particle optics, 2 runs (10 atoms, 120 k-points): 79 s (1 k-point for the optics, 37 empty bands) and 17 min (74 empty bands, k·p interpolation between the k-points) on 4 vCPUs (Intel Xeon).", "Together these used 85 vCPU-minutes."]}}